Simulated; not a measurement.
{"formula": "Sc5PtCu2", "space_group": "I4/mcm", "property": "orbital make-up of the electronic states", "method": {"name": "r²SCAN, with Löwdin's projections of the states", "program": "our DFT code", "known_error": "In our tests on 61 crystals, our DFT code and VASP agreed within 0.05 eV on a centre and 1 point on a share nine times in ten, but another choice of orbitals often changes a share by 10 to 60% of itself, and typically moves a centre by 0.1 eV, or by 0.3 for an early metal's d and 0.7 for a metal's p."}, "notes": ["Our DFT code projects the states on free atoms' orbitals, made orthogonal by Löwdin's method, and our own script averages over energy, so counts and shares are approximate.", "A shell's centre is the mean energy of the middle 80% of its filled states, over all its element's atoms, and its marks are the means around their 10% and 90% points. Its count includes its share of the bonds, so a formally empty shell has one too.", "Energies are from the Fermi level, and states are counted down to −12 eV, or −17 for Sc 3d. A shell may have gaps between its marks, so its centre is a mean and needn't be a level. Weight in a distant band can pull a mark far out, and the centre too.", "Densities of states are of both spins, and are converged to about 5%, except beside narrow peaks and in dips. Those at the Fermi level are averaged over about 0.1 eV, so beside a steep edge they take in its tail.", "The rest of the states lies in shells that aren't named, such as most elements' outer s, or in no orbital, as between the atoms. Most metals' empty p shells aren't projected on, so their neighbours' counts and shares take in part of that weight.", "The d shell of Sc is wide enough to take in part of the neighbours' states, so its weight in the filled states and at the Fermi level can be too high.", "These states are calculated without spin–orbit coupling, which would split Pt 5d."], "structure": {"cell": {"a": 6.618, "c": 14.178}, "sites": [["Sc", "4c", 0, 0, 0], ["Sc", "16l", 0.1727, 0.6727, 0.1507], ["Pt", "4a", 0, 0, 0.25], ["Cu", "8h", 0.375, 0.875, 0]], "relaxed_in": "r²SCAN", "starting_structure": "a calculated one from the Alexandria database"}, "values": {"filled_shells": {"Sc 3d": {"electrons_per_atom": 1.9, "centre_eV": -1.68, "lower_mark_eV": -4.2, "upper_mark_eV": -0.2}, "Pt 5d": {"electrons_per_atom": 9.0, "centre_eV": -3.98, "lower_mark_eV": -4.3, "upper_mark_eV": -3.4}, "Cu 3d": {"electrons_per_atom": 9.7, "centre_eV": -3.57, "lower_mark_eV": -4.1, "upper_mark_eV": -2.9}}, "states_at_the_fermi_level_per_eV_per_atom": 1.05, "mean_states_per_eV_per_atom_in_ranges_from_the_fermi_level": {"−1.5 to 0 eV": 0.69, "−0.3 to 0 eV": 0.95, "0 to 0.3 eV": 1.2, "0 to 1.5 eV": 1.22}, "shares_at_the_fermi_level_percent": {"Sc 3d": 75, "Pt 5d": 2, "Cu 3d": 2, "the rest": 20}, "states_at_the_fermi_level_per_eV_per_atom_of_its_element": {"Sc 3d": 1.27, "Pt 5d": 0.2, "Cu 3d": 0.1}}, "ground_state": {"method": "r²SCAN", "program": "our DFT code", "energy_above_hull_meV_per_atom": 42, "magnetic_order": "none"}, "notes_on_the_results": {"notes": ["Within 1.5 eV of the Fermi level the density of states, per eV and atom and averaged over about 0.1 eV, is highest (1.55) at +0.90 eV. Within 1.5 eV of the Fermi level it is lowest (0.41) at the lower end of that range."]}, "run_times": {"this_property": ["Our DFT code, r²SCAN single point with density of states (16 atoms, 6×6×6 k-mesh, 11×11×11 k-mesh for the density of states): 42 s on 16 vCPUs (Intel Xeon)."]}}